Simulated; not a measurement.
{"formula": "Cs4SiTe4", "space_group": "P-43n", "property": "phonon spectrum", "method": {"name": "harmonic phonons by finite displacements in r²SCAN+rVV10", "program": "The DFT code for the forces and phonopy 4.13 for the interpolation, with our own scripts for the force constants and sums", "known_error": "In our tests of r²SCAN on insulators without moments, the highest optical frequency at Γ, without any longitudinal shift, was typically 1.3% from the measured one (91 crystals) and the entropy at 298 K 1.2% (62), with nine in ten within about 6 and 4%, but one soft polar mode was 30% too low."}, "notes": ["The LO–TO splitting is from Born charges and ε∞ found by perturbation theory with r²SCAN.", "The sums over the modes are given whether or not the crystal survives to each temperature, and leave out anharmonicity and thermal expansion.", "An instability between the calculated wavevectors could be missed, as could a weak one to a uniform strain.", "The Debye temperature is that of a Debye spectrum with the same mean frequency, and can lie far from the usual one, which rests on the sound waves.", "The dispersion's lines are in the reciprocal axes of the conventional cell, and run from Γ up to the wave that doubles the primitive cell. A point with * is interpolated, which is least sure for the lowest branches, and can make a real mode imaginary. At ζ = 0 the longitudinal modes have their shift for that direction. Only the lowest and the highest modes are listed, and … stands for the rest.", "The values leave out spin–orbit coupling.", "The remaining notes are on the crystal's structure and ground state.", "The gap in r²SCAN+rVV10 is typically 20 to 30% too narrow, by our tests.", "With spin–orbit coupling a gap in r²SCAN+rVV10 is usually too narrow, so it needn't be nearer the real one than the gap without."], "caution": "The crystal's structure or ground state is in some doubt; see the notes after the results.", "structure": {"cell": {"a": 15.066}, "sites": [["Cs", "8e", 0.1505, 0.1505, 0.1505], ["Cs", "24i", 0.0874, 0.3496, 0.8654], ["Si", "2a", 0, 0, 0], ["Si", "6c", 0.25, 0.5, 0], ["Te", "8e", 0.4033, 0.4033, 0.4033], ["Te", "24i", 0.0937, 0.3417, 0.6051]], "relaxed_in": "r²SCAN+rVV10", "starting_structure": "a measured one from the Crystallography Open Database"}, "values": {"has_imaginary_modes": false, "highest_frequency_cm-1": 351, "optical_frequencies_at_gamma_cm-1": [13, 13, 13, 14, 14, 14, 20, 20, 20, 21, 21, 21, 26, 26, 26, 28, 28, 28, 28, 28, 28, 29, 33, 33, 35, 35, 35, 36, 36, 36, 40, 40, 41, 41, 43, 43, 43, 43, 44, 44, 44, 45, 45, 45, 45, 45, 46, 46, 46, 46, 46, 46, 46, 46, 46, 46, 46, 47, 48, 48, 48, 49, 49, 49, 49, 49, 49, 49, 49, 49, 49, 51, 51, 51, 52, 52, 52, 52, 52, 52, 52, 52, 53, 53, 53, 54, 54, 56, 56, 56, 56, 57, 58, 58, 58, 59, 59, 61, 61, 61, 61, 62, 62, 62, 63, 63, 63, 63, 63, 65, 65, 65, 65, 67, 67, 67, 67, 68, 68, 68, 70, 70, 70, 70, 70, 71, 71, 71, 71, 71, 71, 73, 73, 73, 73, 73, 73, 74, 74, 74, 74, 74, 74, 74, 76, 76, 78, 78, 79, 80, 80, 80, 81, 81, 81, 83, 83, 99, 99, 99, 100, 100, 100, 101, 101, 101, 101, 101, 101, 102, 102, 102, 102, 102, 102, 102, 102, 102, 103, 103, 103, 152, 153, 153, 153, 153, 153, 155, 155, 331, 331, 331, 336, 336, 336, 340, 340, 340, 341, 341, 341, 342, 342, 342, 343, 343, 343, 345, 345, 345, 351, 351, 351], "dispersion_cm-1": {"(ζ, 0, 0)": {"ζ = 0": [0, 0, 0, 13, 13, 13, 14, 14, 14, 20, 20, 20, 21, 21, 21, 26, 26, 26, 28, 28, 28, 28, 28, 28, 29, 33, 33, 35, 35, 35, 36, 36, 36, 40, 40, 41, 41, 43, 43, 43, "…", 343, 343, 343, 343, 345, 345, 351, 351, 351, 351], "ζ = 1/4*": [4, 4, 13, 13, 15, 15, 15, 17, 19, 21, 21, 22, 22, 23, 23, 25, 25, 26, 26, 28, 28, 30, 30, 30, "…", 343, 343, 346, 346, 351, 351, 351, 351], "ζ = 1/2*": [9, 9, 9, 9, 15, 15, 20, 20, 23, 23, 23, 23, 25, 25, 26, 26, 28, 28, 29, 29, 30, 30, 31, 31, 32, 32, 32, 32, 33, 33, "…", 343, 343, 343, 343, 347, 347, 349, 349, 351, 351]}, "(ζ, ζ, 0)": {"ζ = 0": [0, 0, 0, 13, 13, 13, 14, 14, 14, 20, 20, 20, 21, 21, 21, 26, 26, 26, 28, 28, 28, 28, 28, 28, 29, 33, 33, 35, 35, 35, 36, 36, 36, 40, 40, 41, 41, 43, 43, 43, "…", 343, 343, 343, 343, 345, 345, 351, 351, 351, 351], "ζ = 1/4*": [7, 13, 13, 14, 17, 18, 18, 19, 20, 22, 22, 22, 23, 23, 24, "…", 346, 350, 350, 350, 351], "ζ = 1/2*": [12, 13, 13, 16, 24, 25, 25, 25, 25, 26, 26, 26, 26, 28, 28, 28, 29, 29, 29, 30, 30, "…", 347, 347, 347, 347, 347, 347, 350]}, "(ζ, ζ, ζ)": {"ζ = 0": [0, 0, 0, 13, 13, 13, 14, 14, 14, 20, 20, 20, 21, 21, 21, 26, 26, 26, 28, 28, 28, 28, 28, 28, 29, 33, 33, 35, 35, 35, 36, 36, 36, 40, 40, 41, 41, 43, 43, 43, "…", 343, 343, 343, 343, 345, 345, 351, 351, 351, 351], "ζ = 1/4*": [14, 14, 18, 18, 18, 19, 19, 20, 20, 23, 23, 24, 24, 25, 25, 25, 26, 26, 29, 29, 30, 30, "…", 345, 346, 346, 349, 349, 350, 350], "ζ = 1/2*": [26, 26, 26, 26, 26, 26, 26, 26, 26, 26, 28, 28, 28, 28, 28, 28, 29, 29, 29, 29, 29, 29, 32, 32, 32, 32, 32, 32, 33, 33, 33, 33, 33, 33, 36, 36, 36, 36, 36, 36, 38, 38, 38, 38, 38, 38, 38, 38, 44, 44, 44, 44, 44, 44, 44, 44, 44, 44, 45, 45, 45, 45, 45, 45, 48, 48, 48, 48, 48, 48, 50, 50, 50, 50, 50, 50, "…", 334, 334, 334, 334, 334, 334, 342, 342, 342, 342, 343, 343, 343, 343, 343, 343, 346, 346, 347, 347, 347, 347, 347, 347]}}, "density_of_states": {"bin_width_cm-1": 20, "percent_of_modes": [3, 16, 27, 25, 6, 9, 0, 4, 0, 0, 0, 0, 0, 0, 0, 0, 3, 8]}, "mean_frequency_cm-1": 94, "mean_frequency_by_element_cm-1": {"Cs": 52, "Si": 315, "Te": 80}, "debye_temperature_of_the_mean_frequency_K": 180, "widest_gap_cm-1": 176, "branch_groups": [{"branches": 160, "range_cm-1": [0, 88], "kinetic_energy_percent": {"Cs": 59, "Te": 40}}, {"branches": 24, "range_cm-1": [99, 104], "kinetic_energy_percent": {"Te": 91}}, {"branches": 8, "range_cm-1": [152, 155], "kinetic_energy_percent": {"Te": 99}}, {"branches": 24, "range_cm-1": [331, 351], "kinetic_energy_percent": {"Si": 90}}], "zero_point_energy_meV_per_atom": 17.4, "vibrational_free_energy_meV_per_atom": {"50 K": 14, "100 K": 3, "200 K": -35, "298 K": -84, "600 K": -280, "1000 K": -600}, "vibrational_entropy_J_per_K_mol_atoms": {"50 K": 14.8, "100 K": 28.0, "200 K": 43.5, "298 K": 53.0, "600 K": 70.2, "1000 K": 82.9}, "isochoric_heat_capacity_J_per_K_mol_atoms": {"50 K": 16.8, "100 K": 21.0, "200 K": 23.4, "298 K": 24.2, "600 K": 24.7, "1000 K": 24.9}, "isochoric_specific_heat_at_298_K_J_per_g_K": 0.203, "mean_on_site_force_constant_N_per_m": {"Cs": 23, "Si": 175, "Te": 70}, "rms_displacement_along_one_axis_at_298_K_Å": {"Cs": 0.186, "Si": 0.142, "Te": 0.172}, "rms_displacement_along_one_axis_at_0_K_Å": {"Cs": 0.053, "Si": 0.053, "Te": 0.049}}, "ground_state": {"method": "r²SCAN+rVV10", "program": "dft", "energy_above_hull_meV_per_atom": 0, "magnetic_order": "none"}, "notes_on_the_results": {"notes": ["The force constants are from frozen waves at Γ alone, on a superlattice that is at least 15 Å across.", "The optical frequencies at Γ are without the shift of the longitudinal modes, which takes none above the highest.", "No wave that doubles the cell was calculated.", "The remaining notes are on the crystal's structure and ground state.", "The ground state's band edges weren't searched for again with spin–orbit coupling, so its gap with that may be too wide."]}, "run_times": {"this_property": ["r²SCAN+rVV10 single point, 21 runs (72 atoms, 2×2×2 k-mesh): 39 s to 2.6 min each on 16 vCPUs, summing to 35 min.", "r²SCAN DFPT permittivity and Born charges with their ground state (72 atoms, 4 k-points, further k-points of its own for the field's response): 4.3 min on 16 vCPUs (Intel Xeon).", "phonopy, phonon spectrum and thermal properties from given force constants (72 atoms): 7 s on 4 vCPUs (AMD EPYC).", "phonopy, phonon density of states from given force constants (72 atoms): 2 s on 4 vCPUs (AMD EPYC).", "phonopy, phonon dispersion from given force constants (72 atoms): 3 s on 4 vCPUs (AMD EPYC).", "Together these used 11 vCPU-hours."]}}